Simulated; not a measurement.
{"formula": "BiI3", "space_group": "P-31m", "property": "point defect", "of": {"defect": "Cr on Bi's site"}, "method": {"name": "HSE06 supercell at one k-point, with the atoms held where r²SCAN+rVV10 left them after a search in PBEsol, and corrected for its size", "program": "VASP 6.6.1, with our DFT code for the band gap and the permittivities, and pydefect 0.10.1 for the correction", "known_error": "Twelve levels of V to Ni in five semiconductors, none an oxide or halide, lay 0.2 eV too near the valence band on average and up to 0.75."}, "notes": ["Charges from +3 to −3 were calculated, in a supercell of 48 atoms whose images lie 13.0 Å apart. There, at one mean-value k-point, away from Γ, VASP relaxed 42 defect structures with PBEsol, and then, with r²SCAN+rVV10, the best at each charge that the defect held. A relaxation stops, often at its first step in the second functional, once it is predicted to gain under 4 meV more in the first or 8 meV in the second, and that gain is counted. One that runs out of steps may have up to 50 meV left. The size correction (after Kumagai and Oba) uses a static permittivity of 6.0 to 17.3 by axis.", "The remaining notes are on the crystal's structure and ground state.", "Without spin–orbit coupling, the gap in r²SCAN+rVV10 of a compound of Pb, Bi or Po can be far wider than the real one, as it is in PbTe and Bi₂Te₃.", "With spin–orbit coupling a gap in r²SCAN+rVV10 is usually too narrow, so it needn't be nearer the real one than the gap without."], "caution": "Some of these results are doubtful; see the notes after them.", "structure": {"cell": {"a": 7.532, "c": 7.001}, "sites": [["Bi", "2c", "1/3", "2/3", 0], ["I", "6k", 0.3336, 0, 0.2572]], "relaxed_in": "r²SCAN+rVV10", "starting_structure": "a calculated one from the Materials Project"}, "values": {"stable_charges": null, "transition_levels": null}, "ground_state": {"method": "r²SCAN+rVV10", "program": "our DFT code", "energy_above_hull_meV_per_atom": 0, "magnetic_order": "none"}, "notes_on_the_results": {"notes": ["VASP then ran HSE06 on seven of the defect's structures and on the perfect cell, with the atoms held. Those are the states that were stable in r²SCAN or might become so, with any other spin that lay lowest in PBEsol but that neither of the two could hold, and the hybrid hasn't tested any other charge. The valence-band top is the perfect cell's highest level, moved by r²SCAN's step from its k-point to the true top, and the gap of 2.9 eV is HSE06's by our DFT code. These values leave out spin–orbit coupling, which narrows the ground state's gap by 1.29 eV.", "Its levels in HSE06 aren't settled, since not every run finished soundly.", "Counting from the valence-band top, the study from r²SCAN+rVV10's energies, in the same gap, has (0/−1) at 1.96 eV; (−1/−2) at 2.69 eV.", "These further numbers aren't settled. By HSE06's own states, at +3, +2, +1, 0, −1 and −2, (0/−1) lies 1.18 eV below the conduction-band bottom, and (−1/−2) lies 0.20 eV below the conduction-band bottom."]}, "run_times": {"this_property": ["Our DFT code, r²SCAN single point, 2 runs (8 atoms): 8 s (36 k-points) and 12 s (150 k-points) on 4 vCPUs (AMD EPYC).", "Our DFT code, r²SCAN single point with band energies, 3 runs (8 atoms, 36 k-points): from 8 s (bands at 3 k-points) to 15 s (bands at 38 k-points) on 4 vCPUs (AMD EPYC), summing to 34 s.", "Our DFT code, HSE06 single point (8 atoms, 36 k-points): 43 s on 16 vCPUs (AMD EPYC).", "Our DFT code, r²SCAN single point with band energies (8 atoms, 4×4×4 k-mesh, bands at 4 k-points): 11 s on 4 vCPUs (AMD EPYC).", "Our DFT code, r²SCAN DFPT Γ-point phonons, permittivity and Born charges with their ground state (8 atoms, 4×4×4 k-mesh, further k-points of its own for the field's response): 37 s on 16 vCPUs (AMD EPYC).", "pydefect, finite-size charge corrections, 48 runs: 2 to 4 s each on 4 vCPUs, summing to 2.0 min.", "Its runs, timed or not, include those on the perfect crystal, and the semilocal search for the defect's structures."]}}